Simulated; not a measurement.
{"formula": "AgAsTeO6", "space_group": "P-31c", "property": "point defect", "of": {"defect": "Pm on Ag's site"}, "method": {"name": "HSE06 supercell at one k-point, with the atoms held where r²SCAN left them after a search in PBEsol, and corrected for its size, with the 4f electrons of Pm held in the core, as many as Pm³⁺ has", "program": "VASP 6.6.1, with our DFT code for the band gap and the permittivities, and pydefect 0.10.1 for the correction", "known_error": "This sort of defect wasn't checked systematically, but donors' levels deeper than 0.1 eV were 0.3 eV from measured ones on average, and anion vacancies' 0.5 eV; any level at which the 4f shell of Pm gains or loses an electron is missing, and so is any charge that needs one."}, "notes": ["Charges from +2 to 0 were calculated, in a supercell of 72 atoms whose images lie 10.0 Å apart. There, at one mean-value k-point, away from Γ, VASP relaxed nine defect structures with PBEsol, and then, with r²SCAN, the best at each charge that the defect held. A relaxation stops, often at its first step in the second functional, once it is predicted to gain under 4 meV more in the first or 8 meV in the second, and that gain is counted. One that runs out of steps may have up to 50 meV left. The size correction (after Kumagai and Oba) uses a static permittivity of 6.1 to 10.9 by axis.", "Only the nearest neighbours are listed, so longer bonds may be left out.", "A shallow level's depth isn't the hybrid's own, since the model takes its mass and permittivity from the study in r²SCAN.", "The remaining notes are on the crystal's structure and ground state.", "r²SCAN puts Cu's and Ag's filled d levels too high, so such a compound's gap is typically 0.8 to 1.5 eV too narrow, and can close."], "caution": "Some of these results are doubtful; see the notes after them.", "structure": {"cell": {"a": 5.023, "c": 10.606}, "sites": [["Ag", "2b", 0, 0, 0], ["As", "2c", "1/3", "2/3", 0.25], ["Te", "2d", "2/3", "1/3", 0.25], ["O", "12i", 0.0135, 0.3848, 0.1504]], "relaxed_in": "r²SCAN", "starting_structure": "a calculated one from the Alexandria database"}, "values": {"host_band_gap_eV": 2.11, "stable_charges": [2, 1, 0], "further_charges_may_be_stable": true, "transition_levels": [{"charges": "+2/+1", "above_valence_band_eV": 1.87, "below_conduction_band_eV": 0.24, "kind": "shallow donor"}, {"charges": "+1/0", "above_valence_band_eV": 2.05, "below_conduction_band_eV": 0.06, "kind": "shallow donor"}]}, "ground_state": {"method": "r²SCAN", "program": "our DFT code", "energy_above_hull_meV_per_atom": 0, "magnetic_order": "none"}, "notes_on_the_results": {"notes": ["VASP then ran HSE06 on two of the defect's structures and on the perfect cell, with the atoms held. Those are the states that were stable in r²SCAN or might become so, and the hybrid hasn't tested any other charge. The valence-band top is the perfect cell's highest level, moved by r²SCAN's step from its k-point to the true top, and the gap of 2.1 eV is HSE06's by our DFT code. These values leave out spin–orbit coupling, which narrows the ground state's gap by 0.05 eV.", "As the Fermi level rises through the gap, the defect's charge goes from +2 to +1, then 0. (+2/+1) is shallow: no deeper state of its electron was found, and a hydrogen-like model with a calculated band mass of 0.35 free-electron masses binds it by roughly 0.24 eV. (+1/0) is shallow: no deeper state of its electron was found, and a hydrogen-like model with a calculated band mass of 0.35 free-electron masses binds it by roughly 0.059 eV. No negative state was found to be stable in the gap.", "Counting from the valence-band top, the study from r²SCAN's energies, in the same gap, has (+2/+1) at 1.99 eV; (+1/0) not settled. That study's energy at a charge of +1 isn't plain r²SCAN's, whose self-interaction tends to spread a carrier. The trapped electron's energy is taken from its orbital, as calculated in the same structure without that carrier. Not all of that study's levels are settled.", "At a charge of +2, it has 6 O at 2.44 Å, where Ag had 6 O at 2.48 Å.", "The 4f electrons of Pm are held in the core, so any band edge, level or trapping that they would bring is left out. No run was made at a negative charge, since the search stops where PBEsol shows no level of the defect's own for more electrons, so such a state isn't ruled out."]}, "run_times": {"this_property": ["Our DFT code, r²SCAN single point (18 atoms, 48 k-points): 11 s on 4 vCPUs (Intel Xeon).", "Our DFT code, HSE06 single point with band energies (18 atoms, 75 k-points, bands at 3 k-points): 97 s on 16 vCPUs (Intel Xeon).", "Our DFT code, r²SCAN single point with band energies (18 atoms, 108 k-points, bands at 4 k-points): 17 s on 4 vCPUs (Intel Xeon).", "Our DFT code, r²SCAN DFPT Γ-point phonons, permittivity and Born charges with their ground state (18 atoms, 108 k-points, further k-points of its own for the field's response): 1.8 min on 16 vCPUs (Intel Xeon).", "pydefect, finite-size charge corrections, 11 runs: 2 to 4 s each on 4 vCPUs (AMD EPYC), summing to 30 s.", "Its runs, timed or not, include those on the perfect crystal, and the semilocal search for the defect's structures."]}}